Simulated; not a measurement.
{"formula": "CdSnAs2", "space_group": "I-42d", "property": "the elastic constants, and the bulk, shear and Young's moduli", "method": {"name": "small strains, starting from the crystal as relaxed in vdW-DF2", "program": "VASP 6.6.1", "run_in": "vdW-DF2", "as_run": ["VASP strained the relaxed crystal, in vdW-DF2."], "in_general": "The cell is strained slightly along each independent direction, its atoms are relaxed, and the elastic constants are read from the stresses, in the ground state's own method and magnetic order. The moduli are Hill's means for a dense polycrystal at 0 K. They say how a perfect crystal gives at first, and nothing of when it yields or breaks. Our DFT code, VASP or ABINIT gives the forces and stresses, and our own scripts fit the constants to them. Outside our DFT code they also relax the atoms, and they correct VASP's stress for its cutoff."}, "notes": ["VASP strained the relaxed crystal, in vdW-DF2."], "structure": {"cell": {"a": 6.408, "c": 12.575}, "sites": [["Cd", "4a", 0, 0, 0], ["Sn", "4b", 0, 0, 0.5], ["As", "8d", 0.2534, 0.25, 0.125]], "relaxed_in": "vdW-DF2", "starting_structure": "a calculated one from the Materials Project"}, "values": {"bulk_modulus_in_GPa": 37, "shear_modulus_in_GPa": 19, "Young's_modulus_in_GPa": 48}, "notes_on_the_results": {"notes": ["Elastic constants in GPa (atoms relaxed under strains of about 1%, x along a and y in the plane of a and b): C₁₁ = 53.1, C₁₂ = 28.4, C₁₃ = 28.8, C₃₃ = 52.2, C₄₄ = 25.4, C₆₆ = 24.4.", "A polycrystal, by Hill's mean: bulk modulus 36.7 GPa, shear modulus 18.7 GPa, Young's modulus 48.0 GPa, Poisson's ratio 0.28."]}, "run_times": {"this_calculation": ["The learned potential PET-OMat, finite-difference Hessian to precondition DFT's relaxation, 4 runs (8 atoms): 9 to 10 s each on 4 vCPUs (Intel Xeon), summing to 37 s.", "VASP, vdW-DF2 relaxation in a fixed cell for the elastic constants, 4 runs (8 atoms, 11×11×11 k-mesh, 3 steps): 11 to 43 min each on 16 vCPUs, summing to 1.7 h.", "Together these used 28 vCPU-hours."]}}